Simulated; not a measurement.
{"compound": "Al2(C9H14N2)2(Me)2", "formula": "C20H34Al2N4", "g_per_mol": 384.5, "ligands_with_charges_guessed_from_their_bond_lengths": {"C9H14N2": "CC(C)(C)[N-]Cc1ccc[n-]1, bound by 2 N to 2 metal atoms", "Me": "[CH3-], bound by 1 C"}, "crystal": "The start is a measured structure (at 150 K, Huang et al., 2011, doi:10.1039/c1dt10442j; COD 7016218). As it's used here, it's in P2_1/c and is made of molecules, with 4 C20H34Al2N4 in a primitive cell.", "method": "Plane-wave PAW DFT in VASP 6.6.1, at 520 eV, without spin–orbit coupling. rev-vdW-DF2 relaxed the crystal, with its cell and in its starting symmetry unless a mode at Γ proved clearly unstable, and the free molecule. r²SCAN-D4, r²SCAN+rVV10 and, in all but the dearest crystals, PBE0-D4 are single points on those structures. The compound is taken to stay this crystal and to evaporate whole: melting, other crystal forms, the loss of a ligand and decomposition weren't calculated, so a value doesn't show that it can be sublimed. Each molecule is in a cube that keeps it over 9 Å from its images, with a dipole correction. The crystal's k-mesh is 2×2×1 for its energies, in a primitive cell of 9.2×13.9×16.7 Å, and repeats over at least 10.5 Å for its relaxation. PBE0's exact exchange is cut off at 7 Å in both phases. No other size of molecule was tried in the vapour. Its vibrations weren't calculated, so it has no vapour pressure, and the crystal's stability is untested.", "known_errors": ["In a check against measurements, rev-vdW-DF2 met our marks for enthalpies and temperatures, but missed our mark for changes between like compounds. They're mostly halides, carbonyls, cyclopentadienyls and β-diketonates, with no amide or alkoxide. Some vibrations, single points and gases' shapes were redone after its first scores.", "On 69 measured crystals the enthalpy's mean error was 13% in rev-vdW-DF2, 13% in r²SCAN-D4, 19% in r²SCAN+rVV10 and 11% in PBE0-D4, with biases of +8%, +3%, +17% and +3%. Part of that is the measurements', as two of one compound differ by 13% on average, in the 39 that have several. In rev-vdW-DF2 the change between 92 like pairs was off by 14 kJ/mol (81% of its mean size), with the right sign in 40 of the 53 changes of 10 kJ/mol or more.", "On 29, the kelvins at which a measured pressure is reached were off by 8%, 12%, 8% and 12%, in that order of methods, and the pressures by a mean 1.0, 1.6, 1.0 and 1.7 powers of ten. For the 16 metal-organics, hypothetical packings included, log10 of the calculated pressure over the measured one averaged +1.2, +1.9, +0.1 and +2.4, and 9 M(acac)3's entropies of sublimation were 12 to 20% too high, which r²SCAN+rVV10's high enthalpies offset.", "Hypothetical packings were off by 24% in 25 enthalpies and 15% in 6 temperatures, in rev-vdW-DF2. The worst temperature, ZrBr4's, was off by -44%.", "A second DFT program, our DFT code, repeated 44 early crystals' static energies on the same structures. It differed by a mean 1.5% in r²SCAN+rVV10, but was always lower in rev-vdW-DF2: by 4 to 7% for compounds with carbon, and by up to 18% for halides.", "In small crystals, 680 eV (six tested) or finer grids (five) moved the static energies by 0.6% at most. Another 3 Å on the least vacuum and the mesh's least repeat (eleven) moved them by up to 0.3%, or 2% in SbI3. A larger cell for the vibrations moved six crystals' entropies by up to 1.6%, and their lowest optical modes by up to 7%, but in 39 whose first cell had forces of over 0.04 eV/Å it moved the entropy by up to 6%, and in 17 of those a low mode by 10 to 58%. ", "For a random 30 early molecules of over 35 atoms, a longer search of the gas's shapes, from another seed, gained at most 0.6 kJ/mol (0.3% of the static energy). "], "spin": {"net_unpaired_electrons": "0", "about": "No other spin of the crystal's own molecule was calculated. The monomer's spin was chosen separately."}, "sublimation": [{"change": "Al2(C9H14N2)2(Me)2, crystal → Al2(C9H14N2)2(Me)2, gas", "static_energy_kJ_per_mol": {"rev-vdW-DF2": 143.0, "r²SCAN-D4": 129.4, "r²SCAN+rVV10": 145.8, "PBE0-D4": 127.5, "range": "18.3 kJ/mol, 13% of their mean size"}, "enthalpy_at_298_K_kJ_per_mol_guessed_as_2RT_less": {"rev-vdW-DF2": 138.0, "r²SCAN-D4": 124.5, "r²SCAN+rVV10": 140.8, "PBE0-D4": 122.5, "range": "18.3 kJ/mol, 14% of their mean size"}}, {"change": "1/2 Al2(C9H14N2)2(Me)2, crystal → AlC10H17N2 (the monomer), gas", "static_energy_kJ_per_mol": {"rev-vdW-DF2": 192.7, "r²SCAN-D4": 194.5, "r²SCAN+rVV10": 204.5, "PBE0-D4": 194.8, "range": "11.8 kJ/mol, 6% of their mean size"}, "enthalpy_at_298_K_kJ_per_mol_guessed_as_2RT_less": {"rev-vdW-DF2": 187.7, "r²SCAN-D4": 189.5, "r²SCAN+rVV10": 199.6, "PBE0-D4": 189.8, "range": "11.9 kJ/mol, 6% of their mean size"}}], "parts_of_the_first_static_energy_kJ_per_mol": {"parting_the_rigid_molecules_in_rev-vdW-DF2": 153.8, "their_relaxing_in_the_gas_in_rev-vdW-DF2": -10.9, "the_D4_term_of_r²SCAN-D4": 86.7, "the_D4_term_of_PBE0-D4": 134.7}, "in_rev-vdW-DF2": {"mean_bonds_Å": {"measured": {"Al–N": 1.917, "Al–C": 1.945}, "relaxed_crystal": {"Al–N": 1.94, "Al–C": 1.964}, "gas": {"Al–N": 1.944, "Al–C": 1.961}}, "crystal": {"density_g_per_cm3": 1.21, "short_contacts_between_molecules_Å": {"C···H": 2.63, "H···H": 2.19, "N···H": 2.73}, "space_group": "P2_1/c", "hall_symbol": "-P 2ybc", "cell_Å_and_degrees": [9.156, 13.899, 18.012, 90.0, 112.972, 90.0], "fractional_sites": "Al 0.0110 0.0730 0.4479; Al 0.4261 0.0112 0.0550; N 0.0761 0.0167 0.3723; N 0.8667 0.9626 0.4386; N 0.4800 0.9057 0.1237; N 0.6471 0.0192 0.0611; C 0.1678 0.9601 0.2814; C 0.0636 0.8898 0.2918; C 0.1725 0.0369 0.3315; C 0.0094 0.9271 0.3479; C 0.6238 0.0148 0.3215; C 0.6024 0.8913 0.4194; C 0.6606 0.0638 0.4597; C 0.9030 0.8878 0.3866; C 0.6889 0.9820 0.4097; C 0.9655 0.2103 0.4240; C 0.5204 0.7736 0.2015; C 0.6621 0.7926 0.1888; C 0.4116 0.8441 0.1608; C 0.6329 0.8745 0.1409; C 0.7641 0.1217 0.1843; C 0.9011 0.1075 0.0874; C 0.6481 0.1991 0.0498; C 0.7330 0.9306 0.1070; C 0.7406 0.1108 0.0956; C 0.2985 0.1063 0.0838; H 0.2319 0.9548 0.2418; H 0.0304 0.8212 0.2606; H 0.2374 0.1044 0.3410; H 0.4958 0.0292 0.3012; H 0.6392 0.9611 0.2802; H 0.6823 0.0822 0.3161; H 0.6470 0.8683 0.4831; H 0.6154 0.8311 0.3826; H 0.4746 0.9062 0.3994; H 0.7245 0.1297 0.4561; H 0.5333 0.0819 0.4347; H 0.6946 0.0441 0.5234; H 0.9591 0.8243 0.4239; H 0.7920 0.8608 0.3400; H 0.0790 0.2474 0.4350; H 0.9067 0.2498 0.4575; H 0.8913 0.2184 0.3592; H 0.5013 0.7154 0.2371; H 0.7727 0.7523 0.2132; H 0.2901 0.8544 0.1553; H 0.6481 0.1283 0.1891; H 0.8313 0.1879 0.2090; H 0.8294 0.0614 0.2224; H 0.9765 0.0480 0.1220; H 0.9671 0.1747 0.1107; H 0.8844 0.1003 0.0235; H 0.6384 0.2017 0.9870; H 0.7102 0.2645 0.0808; H 0.5277 0.2016 0.0497; H 0.7691 0.8845 0.0671; H 0.8446 0.9520 0.1562; H 0.1749 0.0800 0.0619; H 0.2933 0.1798 0.0602; H 0.3404 0.1117 0.1501"}, "gas": {"Al2(C9H14N2)2(Me)2": {"search": "The learned potential OrbMol-v2 relaxed 24 shaken starts, with any groups turned, and no other isomer tried. DFT relaxed the shape that it has in the crystal's start, and the potential's lowest. They ended within 0.3 kJ/mol.", "ligand_atoms_at_bonding_distance": "Al has 1 C and 3 N (×2)", "dipole_D": 1.21, "structure_Å": "Al 0.555 -0.966 0.583; Al -0.909 1.119 -0.629; N 1.939 -1.632 -0.464; N -2.008 1.581 0.797; N 0.957 0.876 -0.045; N -1.238 -0.816 -0.283; C 3.616 -2.565 -1.643; C -2.809 2.264 2.792; C 3.494 -1.203 -2.048; C -2.814 0.840 2.779; C 2.654 -2.793 -0.675; C -2.307 2.683 1.570; C 2.461 -0.663 -1.303; C -2.322 0.454 1.543; C 3.137 1.469 1.067; C 1.523 3.272 0.353; C 0.998 1.773 2.284; C -2.982 -1.355 -2.021; C -1.675 -3.201 -0.898; C -0.584 -1.674 -2.542; C 1.751 0.657 -1.320; C -2.243 -0.871 0.850; C 1.655 1.844 0.900; C -1.624 -1.756 -1.417; C 0.493 -1.690 2.402; C -1.209 2.093 -2.307; H 4.343 -3.288 -2.007; H -3.135 2.908 3.605; H 4.098 -0.684 -2.790; H -3.165 0.180 3.570; H 2.442 -3.693 -0.101; H -2.123 3.691 1.204; H 3.589 2.126 1.826; H 3.720 1.580 0.142; H 3.245 0.428 1.411; H 0.465 3.585 0.333; H 1.932 3.366 -0.665; H 2.066 3.980 0.997; H 1.175 0.798 2.760; H 1.449 2.541 2.933; H -0.084 1.961 2.252; H -3.185 -1.980 -2.904; H -3.827 -1.489 -1.331; H -2.967 -0.304 -2.350; H -0.693 -3.508 -0.500; H -2.429 -3.330 -0.107; H -1.930 -3.888 -1.718; H -0.520 -0.654 -2.952; H -0.897 -2.333 -3.366; H 0.414 -1.994 -2.218; H 1.053 0.695 -2.179; H 2.446 1.493 -1.487; H -1.992 -1.670 1.567; H -3.231 -1.123 0.435; H 0.189 -2.753 2.377; H -0.195 -1.167 3.082; H 1.499 -1.666 2.856; H -0.702 3.074 -2.264; H -0.868 1.603 -3.231; H -2.286 2.300 -2.426"}, "AlC10H17N2 (the monomer)": {"search": "The learned potential OrbMol-v2 relaxed 24 shaken starts, with its groups turned and its ligands swung about the metal. DFT relaxed the shape that it has in the crystal's start, and the potential's lowest. They ended within 0.3 kJ/mol. A longer search with the potential, from another seed, then proposed a form. DFT relaxed that, which gained under 0.3 kJ/mol, if anything.", "net_unpaired_electrons": 0, "ligand_atoms_at_bonding_distance": "Al has 1 C and 2 N", "dipole_D": 3.29, "structure_Å": "Al -0.350 1.214 0.157; N -1.302 0.373 -1.155; N 0.642 -0.221 0.554; C -2.475 -0.660 -2.771; C -1.546 -1.599 -2.229; C -2.302 0.532 -2.096; C -0.840 -0.941 -1.242; C 0.265 -1.358 -0.304; C -0.511 3.054 0.768; C 1.321 -1.535 2.549; C 3.034 -0.821 0.849; C 1.918 0.876 2.300; C 1.711 -0.438 1.540; H -3.191 -0.844 -3.569; H -1.416 -2.635 -2.533; H -2.813 1.484 -2.212; H 1.133 -1.716 -0.892; H -0.074 -2.219 0.306; H -1.292 3.587 0.204; H 0.432 3.608 0.640; H -0.773 3.106 1.836; H 2.098 -1.642 3.322; H 1.204 -2.513 2.060; H 0.370 -1.280 3.043; H 3.319 -0.051 0.116; H 2.953 -1.784 0.324; H 3.843 -0.915 1.590; H 0.995 1.177 2.824; H 2.711 0.769 3.055; H 2.215 1.686 1.613"}}}, "run_times": ["r²SCAN single point on a molecule, to choose its spin, in VASP, 2 runs (30 to 60 atoms): 51 to 71 s each on 16 vCPUs (AMD EPYC, Intel Xeon).", "rev-vdW-DF2 relaxation of a crystal and its cell in VASP (240 atoms): 1,682 s on 32 vCPUs (AMD EPYC).", "single points on a crystal, up to r²SCAN+rVV10, in VASP (240 atoms): 851 s on 32 vCPUs (AMD EPYC).", "single points on a crystal, up to PBE0, in VASP (240 atoms): 2,639 s on 32 vCPUs (Intel Xeon).", "rev-vdW-DF2 single point on a molecule in its crystal's shape, in VASP, 2 runs (60 atoms): 154 to 166 s each on 16 vCPUs (Intel Xeon).", "a search of a molecule's shapes, with the learned potential OrbMol-v2, 3 runs (30 to 60 atoms): 34 to 241 s each on 8 vCPUs (AMD EPYC, Intel Xeon).", "rev-vdW-DF2 relaxation of a molecule in VASP, 5 runs (30 to 60 atoms): 311 to 1,517 s each on 16 vCPUs (AMD EPYC, Intel Xeon).", "single points on a molecule, up to r²SCAN+rVV10, in VASP, 2 runs (30 to 60 atoms): 233 to 425 s each on 16 vCPUs (AMD EPYC).", "single points on a molecule, up to PBE0, in VASP, 2 runs (30 to 60 atoms): 124 to 313 s each on 16 vCPUs (AMD EPYC)."]}